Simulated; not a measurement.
{"formula": "Sr2Fe(CN)2", "space_group": "Ibam", "property": "elastic stiffness", "method": {"name": "r²SCAN, from the stresses under strains of about 1% with the atoms relaxed, at 0 K", "program": "dft", "known_error": "In our tests of r²SCAN on semiconductors and insulators without moments, the bulk modulus was typically 6% from the measured one (167 crystals), and the shear modulus 4%, mostly too high (57)."}, "notes": ["The constants are the independent ones, in Voigt's notation, with x along a and y in the plane of a and b.", "The first three moduli are a polycrystal's, as Hill's means of Reuss's and Voigt's bounds, and they give the sound speeds and the Debye temperature. The hydrostatic bulk modulus is a single crystal's, in the limit of zero pressure. The minimum conductivity is Cahill's estimate of what vibrations alone would carry in the same solid fully disordered, at high temperature, and isn't the crystal's.", "An elastically stable crystal can still have unstable vibrations.", "The remaining notes are on the crystal's structure and ground state.", "r²SCAN puts the magnetic metals Cr, Fe and Co too low in energy beside many of their compounds, so this crystal's energy above the hull may be too high."], "values": {"bulk_modulus_GPa": 104, "shear_modulus_GPa": 48.5, "young_modulus_GPa": 126, "poisson_ratio": 0.3, "elastically_stable": true, "elastic_constants_GPa": {"C11": 207, "C12": 90.5, "C13": 57.0, "C22": 126, "C23": 31.5, "C33": 295, "C44": 30.6, "C55": 57.6, "C66": 34.0}, "density_g_per_cm3": 4.7, "hydrostatic_bulk_modulus_GPa": 98.5, "bulk_modulus_bounds_GPa": [98.5, 110], "shear_modulus_bounds_GPa": [42.6, 54.4], "universal_anisotropy_index": 1.5, "bulk_over_shear_modulus": 2.15, "young_moduli_along_x_y_z_GPa": [138, 86.6, 279], "linear_compressibilities_along_x_y_z_per_TPa": [1.4, 6.3, 2.45], "longitudinal_sound_speed_km_per_s": 5.99, "transverse_sound_speed_km_per_s": 3.21, "mean_sound_speed_km_per_s": 3.58, "debye_temperature_K": 440, "minimum_lattice_thermal_conductivity_W_per_m_K": 1.2}, "structure": {"cell": {"a": 7.563, "b": 10.379, "c": 5.093}, "sites": [["Sr", "8j", 0.1563, 0.35, 0], ["Fe", "4a", 0, 0, 0.25], ["C", "8j", 0.1577, 0.0717, 0], ["N", "8j", 0.1831, 0.6203, 0]], "relaxed_in": "r²SCAN", "starting_structure": "a calculated one, made by putting other elements into a structure from the Materials Project or the Crystallography Open Database and relaxing it with the learned potential PET-OMat"}, "ground_state": {"method": "r²SCAN", "program": "dft", "energy_above_hull_meV_per_atom": 8, "magnetic_order": "none"}, "notes_on_the_results": {"notes": ["The remaining notes are on the crystal's structure and ground state.", "At its size, the gap in r²SCAN is typically 20 to 40% too narrow, by our tests, and can be under half the real one."]}, "run_times": {"this_property": ["r²SCAN relaxation in a fixed cell for the elastic constants, 5 runs (14 atoms, 256 k-points): from 25 s (3 steps) to 96 s (5 steps) on 4 vCPUs (Intel Xeon), summing to 5.5 min.", "r²SCAN relaxation in a fixed cell for the elastic constants, 2 runs (14 atoms, 256 k-points, 5 steps): 4 s each on one H100 GPU.", "Together these used 22 vCPU-minutes and 7 s of an H100."]}}